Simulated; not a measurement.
{"formula": "Ca4AuInPb2", "space_group": "R-3m", "property": "optical response and colour of a metal", "method": {"name": "r²SCAN", "program": "dft", "known_error": "In our tests on 21 metals, its reflectance near 633 nm missed the measured one by 4 percentage points in the median, but by 19 to 28 in copper, TiN and AuAl₂, and in an earlier test by 38 in VN."}, "notes": ["The spectrum is that of independent particles, without local fields or spin–orbit coupling. The free electrons' damping isn't calculated, but taken as 0.1 eV. The transitions between bands are smeared by 0.1 eV, and their lifetimes, which would smooth peaks and dips, are left out.", "A reflectance is a flat surface's at normal incidence, and the colour is that of its mirror reflection in daylight. They and ε are means over polarisations. The film is free-standing and has that mean ε, and the sunlight is AM1.5G. The sphere is far smaller than the wavelength, and a value for a range is a mean over photon energy.", "The lowest plasmon is taken as the first energy at which ε₁ rises through zero with an ε₂ under 2, or under 5 if that zero is sharp. The strongest peak of energy loss can lie far higher. Over 8 eV ε₁ often grazes zero, so the plasmon can be many eV wide, and another zero could have counted. Its energy hasn't been tested against measurement."], "caution": "The crystal's structure or ground state is in some doubt; see the notes after the results.", "values": {"unscreened_plasma_energy_of_free_electrons_eV": 1.71, "least_unscreened_plasma_energy_over_polarisations_eV": 1.64, "polarisation_of_plasmon_and_onset": "none, as they are those of the mean ε", "lowest_plasmon_eV": 11.61, "interband_onset_eV": null, "reflectance_percent": {"450 nm": 53, "550 nm": 66, "633 nm": 74, "650 nm": 75}, "permittivity_at_633_nm": {"ε1": -13, "ε2": 10}, "interband_ε2": {"0.5 eV": 123, "0.75 eV": 84, "1 eV": 70, "1.25 eV": 33, "1.5 eV": 22, "2 eV": 9.7, "3 eV": 6.8, "5 eV": 5.1}, "plasmonic_quality_−ε1/ε2_at_633_nm": 1.3, "colour_CIELAB": {"L*": 85, "a*": 3, "b*": 11, "C*": 12}, "sunlight_absorbed_by_an_opaque_piece_percent": 29, "daylight_through_a_10_nm_film_percent": 41, "width_of_hyperbolic_range_eV": 0.0, "absorption_of_a_small_sphere_in_water_um2_per_um3": {"400 to 700 nm": 29, "700 to 1350 nm": 3.3}, "mean_interband_ε2_from_800_to_2500_nm": 60}, "structure": {"cell": {"a": 5.409, "c": 26.416}, "sites": [["Ca", "6c", 0, 0, 0.1188], ["Ca", "6c", 0, 0, 0.3702], ["Au", "3a", 0, 0, 0], ["In", "3b", 0, 0, 0.5], ["Pb", "6c", 0, 0, 0.2458]], "relaxed_in": "r²SCAN", "starting_structure": "a calculated one from the Alexandria database"}, "ground_state": {"method": "r²SCAN", "program": "dft", "energy_above_hull_meV_per_atom": 22, "magnetic_order": "none"}, "notes_on_the_results": {"notes": ["The free electrons' plasma energy is 1.71 eV (1.7 across c and 1.6 along c). The mean ε₁ first rises through zero at 0.66 eV, but with an ε₂ of 72 that is too damped to count as a plasmon. The lowest zero that is sharp, or has little loss, is the plasmon at 11.61 eV.", "Up to 8 eV, the mean ε₂ of the transitions between bands has a local peak of 5.6 at 4.8 eV. It is already over 1 at 0.3 eV, the lowest energy that is looked at, so no onset is given. A clear window, in which it stays under 1 just above the plasmon, is looked for only where the plasmon lies under 5 eV.", "Between 0.5 and 5 eV, a small sphere of it in water absorbs with its most prominent peak at 4.24 eV, where its cross-section for each volume is 89 μm² per μm³ and ε is −1.8 + 4.3i. The sphere's plasmon needs ε₁ near −3.5 and a small ε₂.", "The remaining notes are on the crystal's structure and ground state.", "The ground state's bands, in r²SCAN, touch or overlap only slightly, and that functional can close a real gap.", "Spin–orbit coupling takes the ground state's density of states at the Fermi level from 0.12 to 0.15 per eV per atom."]}, "run_times": {"this_property": ["r²SCAN single point with independent-particle optics (8 atoms, 256 k-points, 132 bands, k·p interpolation between the k-points): 78 s on 4 vCPUs (Intel Xeon)."]}}